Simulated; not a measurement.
{"formula": "Sc2InC", "space_group": "P6_3/mmc", "property": "plasma frequency and Fermi velocity", "method": {"name": "r²SCAN", "program": "The DFT code and BoltzTraP2 26.3.1", "known_error": "In our tests on 28 metals, its plasma frequencies missed the measured ones by 13% in the median and were mostly too high, most of all in the magnets Fe and FeSn, at 1.7 and 2.6 times the measured."}, "notes": ["BoltzTraP2 interpolated the bands from 13585 irreducible k-points. The sums over the Fermi surface are at 300 K, without spin–orbit coupling. The plasma frequency is Drude's, unscreened. All electrons are taken to have one mean free path λ, which isn't calculated. Correlations that make electrons heavier are left out."], "values": {"plasma_frequency_eV": 4.03, "rms_fermi_velocity_1e5_m_per_s": 6.59, "resistivity_times_mean_free_path_1e-16_ohm_m2": 25.8, "lowest_plasma_frequency_eV": 0.62, "highest_plasma_frequency_eV": 4.92, "resistivity_times_mean_free_path_along_best_axis_1e-16_ohm_m2": 17.5, "resistivity_times_mean_free_path_along_worst_axis_1e-16_ohm_m2": 548}, "structure": {"cell": {"a": 3.347, "c": 15.308}, "sites": [["Sc", "4f", "1/3", "2/3", 0.5799], ["In", "2c", "1/3", "2/3", 0.25], ["C", "2a", 0, 0, 0]], "relaxed_in": "r²SCAN", "starting_structure": "a calculated one from the Materials Project"}, "ground_state": {"method": "r²SCAN", "program": "dft", "energy_above_hull_meV_per_atom": 4, "magnetic_order": "none"}, "notes_on_the_results": {"notes": ["The plasma frequency is 4.92 eV in the ab plane and 0.62 along c, with a root mean square of 4.03. On their own k-mesh, these sums have 0.27 states per eV and atom at the Fermi level.", "The resistivity times λ is 17.5 × 10⁻¹⁶ Ω m² in the ab plane and 548 along c, with a harmonic mean of 25.8."]}, "run_times": {"this_property": ["r²SCAN single point with band energies, 2 runs (8 atoms, 432 k-points): 12 s (bands at 48 k-points) and 14 s (bands at 132 k-points) on 4 vCPUs (AMD EPYC).", "r²SCAN single point with band energies, 17 runs (8 atoms, 432 k-points): from 5 s (bands at 320 k-points) to 34 s (bands at 2,398 k-points) on 16 vCPUs (AMD EPYC), summing to 5.5 min.", "BoltzTraP2, band interpolation and Boltzmann transport, 5 runs (8 atoms, 6 bands): from 6 s (48 irreducible k-points) to 39 s (1,897 irreducible k-points) on 4 vCPUs (Intel Xeon), summing to 72 s.", "BoltzTraP2, band interpolation and Boltzmann transport, 2 runs (8 atoms, 6 bands): 2.2 min (4,797 irreducible k-points) and 39 min (13,585 irreducible k-points) on 32 vCPUs (AMD EPYC).", "Together these used 23 vCPU-hours."]}}